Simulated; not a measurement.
{"formula": "MoCrSi4", "space_group": "C2/m", "property": "plasma frequency and Fermi velocity", "method": {"name": "r²SCAN", "program": "The DFT code and BoltzTraP2 26.3.1", "known_error": "In our tests on 28 metals, its plasma frequencies missed the measured ones by 13% in the median and were mostly too high, most of all in the magnets Fe and FeSn, at 1.7 and 2.6 times the measured."}, "notes": ["BoltzTraP2 interpolated the bands from 853 irreducible k-points. The sums over the Fermi surface are at 300 K, without spin–orbit coupling. The plasma frequency is Drude's, unscreened. All electrons are taken to have one mean free path λ, which isn't calculated. Correlations that make electrons heavier are left out.", "The remaining notes are on the crystal's structure and ground state.", "r²SCAN puts the magnetic metals Cr, Fe and Co too low in energy beside many of their compounds, so one that has been made can seem unstable, most of all where that element is among its competing phases."], "values": {"plasma_frequency_eV": 1.69, "rms_fermi_velocity_1e5_m_per_s": 4.45, "resistivity_times_mean_free_path_1e-16_ohm_m2": 78.8, "lowest_plasma_frequency_eV": 1.52, "highest_plasma_frequency_eV": 1.98, "resistivity_times_mean_free_path_along_best_axis_1e-16_ohm_m2": 72.1, "resistivity_times_mean_free_path_along_worst_axis_1e-16_ohm_m2": 83.4}, "structure": {"cell": {"a": 8.271, "b": 3.139, "c": 6.253, "beta": 112.13}, "sites": [["Mo", "2a", 0, 0, 0], ["Cr", "2c", 0, 0, 0.5], ["Si", "4i", 0.3363, 0, 0.6601], ["Si", "4i", 0.3371, 0, 0.1776]], "relaxed_in": "r²SCAN", "starting_structure": "a calculated one from the Alexandria database"}, "ground_state": {"method": "r²SCAN", "program": "dft", "energy_above_hull_meV_per_atom": 24, "magnetic_order": "none"}, "notes_on_the_results": {"notes": ["The plasma frequency is 1.98 eV normal to the bc plane, 1.54 along b and 1.52 along c, with a root mean square of 1.69. On their own k-mesh, these sums have 0.069 states per eV and atom at the Fermi level.", "The resistivity times λ is 72.1 × 10⁻¹⁶ Ω m² at 4° from the normal to the bc plane, 81.7 along b and 83.4 at 4° from c, with a harmonic mean of 78.8."]}, "run_times": {"this_property": ["r²SCAN single point with band energies (6 atoms, 675 k-points, bands at 262 k-points): 8 s on 4 vCPUs (AMD EPYC).", "r²SCAN single point with band energies, 2 runs (6 atoms, 675 k-points): 7 s (bands at 853 k-points) and 7 s (bands at 320 k-points) on 16 vCPUs (AMD EPYC).", "BoltzTraP2, band interpolation and Boltzmann transport, 2 runs (6 atoms, 4 bands): 3 s (262 irreducible k-points) and 6 s (853 irreducible k-points) on 4 vCPUs (AMD EPYC).", "Together these used 4.9 vCPU-minutes."]}}